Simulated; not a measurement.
{"formula": "TiGe2", "space_group": "Fddd", "property": "thermal expansion", "method": {"name": "the quasi-harmonic approximation to first order (Grüneisen's relation), by finite displacements in r²SCAN", "program": "The DFT code for the forces and stresses, with our own scripts for the phonons and their sums", "known_error": "In our test of r²SCAN on 24 metals, mostly elements, the mean coefficient near 300 K was typically 10% from the measured one, and nine in ten were within 27%, while along an axis r²SCAN and PBEsol differed by up to 7 × 10⁻⁶/K in seven metals, and by 17 in a layered one."}, "notes": ["The phonons are frozen waves at 3 special wavevectors, in supercells of up to 12 atoms, with the crystal pulled and pushed by up to 0.8%.", "The modes and the stiffness are kept as at 0 K, so above 300 K a real crystal's coefficient usually rises further than these do.", "The full quasi-harmonic approximation, which lets the crystal soften as it swells, is no surer than the first order. Here the full approximation takes each frequency as a straight line in the strain. In our test on seven cubic crystals, a fifth to a third of its rise over the first-order value came from that simplification.", "In our test, a finer set of wavevectors typically moved the Grüneisen parameter of a group of modes by under 0.1, but by up to 0.4, and its mean frequency by up to 6%.", "The listed modes are at the volume of 0 K, and their Grüneisen parameters are for pressure from all sides. A single mode's is less sure than a group's, above all at a low frequency.", "In a metal the axes are much less sure than their mean.", "Left out are defects, melting and other changes of phase, and any anharmonicity beyond the modes' shift with strain.", "A mean coefficient is over the directions, and at one temperature unless a range is named. The bulk moduli are Reuss's bound. Those at 0 and 300 K are the static lattice's at those temperatures' volumes, so they have only the softening that comes from swelling. The modes are grouped by frequency, and their Grüneisen parameters are weighted by heat capacity. Those, the thermal pressures and any compliances are at the volume of 0 K with zero-point motion, and the mean coefficient is the thermal pressure over three times the modulus there.", "Wavevectors q are in the reciprocal axes of the conventional cell. After ≡ comes the shortest equivalent one.", "The remaining notes are on the crystal's structure and ground state.", "A real form can lie above another if it is made at high pressure or temperature. DFT can also misrank two forms, as r²SCAN puts rutile above anatase, and hcp Co above bcc."], "caution": "Some of these results are doubtful; see the notes after them.", "values": {"mean_linear_expansion_at_300_K_1e-6_per_K": 12.4, "expansion_by_axis_at_300_K_1e-6_per_K": {"a": 12.4, "b": 14.0, "c": 10.9}, "thermal_pressure_by_axis_at_300_K_MPa_per_K": {"a": 4.2, "b": 4.1, "c": 5.2}, "compliances_at_0_K_per_TPa": {"S11": 4.74, "S22": 4.26, "S33": 3.48, "S12": -0.25, "S13": -1.23, "S23": -0.46}, "mean_linear_expansion_by_temperature_1e-6_per_K": {"100 K": 7.7, "200 K": 11.4, "300 K": 12.4, "400 K": 12.9, "500 K": 13.1, "700 K": 13.3, "1000 K": 13.5, "1300 K": null}, "mean_linear_expansion_from_300_to_1000_K_1e-6_per_K": 13.2, "fully_quasi_harmonic_expansion_at_300_K_1e-6_per_K": 13.3, "electrons_part_of_expansion_1e-6_per_K": 0.1, "mean_gruneisen_parameter_at_300_K": 1.77, "mean_frequency_by_third_of_the_modes_cm-1": {"lowest": 117, "middle": 187, "highest": 254}, "gruneisen_parameter_by_third_of_the_modes": {"lowest": 1.9, "middle": 1.5, "highest": 1.9}, "part_of_mean_expansion_by_third_of_the_modes_1e-6_per_K": {"lowest": 4.7, "middle": 3.6, "highest": 4.1}, "thermal_pressure_at_300_K_MPa_per_K": 4.3, "zero_point_swelling_percent_of_volume": 0.52, "volume_at_300_K_Å3_per_atom": 16.02, "density_at_300_K_g_per_cm3": 6.67, "static_bulk_modulus_GPa": 119, "bulk_modulus_at_0_K_GPa": 116, "bulk_modulus_at_300_K_GPa": 112, "heat_capacity_at_constant_pressure_at_300_K_J_per_K_mol_atoms": 23.9, "specific_heat_at_300_K_J_per_g_K": 0.372, "electrons_part_of_heat_capacity_J_per_K_mol_atoms": 0.2, "calculated_wavevectors": [{"at": "q = (0, 0, 1)", "percent_of_zone": 25.0, "modes_as_cm-1_and_gruneisen_parameter": [[85, 0.8], [85, 0.8], [124, 2.9], [124, 2.9], [128, 1.6], [128, 1.6], [170, 1.69], [170, 1.69], [197, 1.75], [197, 1.75], [215, 1.41], [215, 1.41], [228, 2.17], [228, 2.17], [246, 1.73], [246, 1.73], [271, 1.61], [271, 1.61]]}, {"at": "q = (1/2, 1/2, 1/2)", "percent_of_zone": 50.0, "modes_as_cm-1_and_gruneisen_parameter": [[86, 2.2], [116, 2.1], [119, 2.0], [122, 2.0], [123, 1.8], [141, 1.6], [142, 1.2], [172, 1.64], [174, 1.35], [186, 1.64], [188, 1.63], [221, 1.67], [232, 2.29], [241, 1.91], [250, 1.76], [253, 1.79], [290, 1.57], [295, 1.56]]}, {"at": "q = (1, 0, 0) ≡ (0, 1, 1)", "percent_of_zone": 25.0, "modes_as_cm-1_and_gruneisen_parameter": [[115, 2.5], [115, 2.5], [117, 1.7], [117, 1.7], [132, 1.9], [132, 1.9], [185, 1.61], [185, 1.61], [188, 1.56], [188, 1.56], [210, 1.3], [210, 1.3], [229, 2.02], [229, 2.02], [238, 2.19], [238, 2.19], [270, 1.52], [270, 1.52]]}]}, "measured": ["Measured: density 6.69 g/cm³ (TiSi2 type, X-ray).", "Measured: volume 15.97 Å³/atom (diffraction)."], "structure": {"origin_choice": 2, "cell": {"a": 5.031, "b": 8.618, "c": 8.755}, "sites": [["Ti", "8a", 0.125, 0.125, 0.125], ["Ge", "16f", 0.125, 0.4572, 0.125]], "relaxed_in": "r²SCAN", "starting_structure": "a calculated one from the Materials Project"}, "ground_state": {"method": "r²SCAN", "program": "dft", "energy_above_hull_meV_per_atom": 48, "magnetic_order": "none"}, "notes_on_the_results": {"notes": ["The wavevectors were chosen by the learned potentials PET-OMAD and PET-MAD, which give 12.6 and 14.7 × 10⁻⁶/K for the mean coefficient, on structures that the potentials relaxed and DFT didn't. In our tests such a set typically missed a denser one's mean coefficient by 1%, and one time in ten by 4%, and an axis by three times as much.", "By 1300 K its length along an axis has changed by over 1.7%, beyond which this first-order theory isn't trusted. At face value, and if the crystal stays solid, its mean coefficient is 13.6 × 10⁻⁶/K at 1300 K, which isn't counted as a result.", "No mode at these wavevectors has a negative Grüneisen parameter.", "In DFT the crystal has no imaginary mode at the wavevectors that were calculated for these numbers, near the volume that zero-point motion gives it. The electrons are smeared by 0.25 eV, which can hide an instability that comes from states near the Fermi level. The crystal is stable throughout the zone in the learned potentials PET-OMAD, PET-MAD and PET-OMat, on structures that the potentials relaxed and DFT didn't.", "A separate calculation of its harmonic spectrum, by frozen waves, found no imaginary mode at its own wavevectors.", "The remaining notes are on the crystal's structure and ground state.", "Another structure of this formula, one built by analogy with a form of HfGe₂, in space group Cmcm, lies 10 meV per atom below the crystal."]}, "run_times": {"this_property": ["The learned potential PET-OMAD, relaxation, and quasi-harmonic phonons in supercells (6-atom unit cell): 90 s on 4 vCPUs (AMD EPYC).", "The learned potential PET-MAD, relaxation, and quasi-harmonic phonons in supercells (6-atom unit cell): 2.5 min on 4 vCPUs (AMD EPYC).", "The learned potential PET-OMat, relaxation, and quasi-harmonic phonons in supercells (6-atom unit cell): 84 s on 4 vCPUs (AMD EPYC).", "r²SCAN single point, 18 runs (6 atoms, 10×10×10 k-mesh): 16 to 23 s each on 4 vCPUs (AMD EPYC), summing to 5.6 min.", "r²SCAN single point, 90 runs (12 atoms): from 12 s (168 k-points) to 24 s (144 k-points) on 16 vCPUs (AMD EPYC), summing to 26 min.", "Together these used 7.7 vCPU-hours."]}}